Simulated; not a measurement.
{"formula": "LiInS2", "space_group": "Pna2_1", "property": "relaxed structure and ground state", "method": {"name": "LAK", "program": "VASP 6.6.1", "in_general": "The crystal is relaxed with density functional theory in VASP, a plane-wave PAW code, using LAK, a meta-GGA functional, with spin. DFT starts from a learned potential's guess (PET-MAD or PET-OMat) where that lies near the starting structure, and from the starting structure too where the guess goes far. A few collinear magnetic orders are tried wherever a moment survives, and the relaxation keeps the starting symmetry unless such an order lowers it. All this is at 0 K, for perfectly ordered crystals, without zero-point energy, spin–orbit coupling, a Hubbard U or long-range dispersion forces. VASP gives the energies, forces and stresses, and our own optimiser moves the atoms and the cell, with the stress corrected for the finite cutoff."}, "structure": {"cell": {"a": 6.989, "b": 8.129, "c": 6.587}, "sites": [["Li", "4a", 0.0869, 0.1249, 0], ["In", "4a", 0.0835, 0.6256, -0.0003], ["S", "4a", 0.0808, 0.6285, 0.3797], ["S", "4a", 0.0807, 0.1218, 0.3726]], "relaxed_in": "LAK", "starting_structure": "a measured one from the Crystallography Open Database", "before_relaxation": {"space_group": "Pna2_1", "cell": {"a": 6.887, "b": 8.05, "c": 6.474}, "sites": [["Li", "4a", 0.0912, 0.1121, 0], ["In", "4a", 0.0805, 0.6256, 0.0119], ["S", "4a", 0.0802, 0.6296, 0.3923], ["S", "4a", 0.0842, 0.1263, 0.3862]]}}, "values": {"volume_Å3_per_atom": 23.39, "density_g_per_cm3": 3.3, "formation_energy_eV_per_atom": -1.215, "band_gap_eV": 2.96, "least_direct_gap_eV": 2.96, "magnetic_order": "none"}, "measured": ["Measured at an unlisted temperature: a = 6.887 Å, b = 8.050 Å and c = 6.474 Å (Doklady Akademii Nauk SSSR 280, 398, 1985; COD 1508502). The relaxed volume is 4.3% larger. In the measured cell, the relaxed fractional coordinates put every atom within 0.13 Å of its measured place."], "notes_on_the_results": {"notes": ["Relaxed LiInS₂: space group Pna2_1, 16 atoms in the primitive cell, 23.39 Å³ per atom, 3.30 g/cm³", "Neighbours: Li has 4 S (3 at 2.45 and 1 at 2.47 Å) [LiS₄ tetrahedron]. In has 4 S (2 at 2.49 and 2 at 2.50 Å) [InS₄ tetrahedron]. S1 has 2 Li at 2.45 Å and 2 In at 2.49 and 2.50 Å. S2 has 2 Li at 2.45 and 2.47 Å and 2 In at 2.49 and 2.50 Å.", "Formation energy: −1.215 eV per atom, from bcc Li (space group Im-3m), tetragonal In (space group I4/mmm) and orthorhombic S₈ (space group Fddd).", "Magnetism: no moments survive from a start with parallel spins.", "Band gap (LAK): 2.96 eV, direct, at Γ."]}, "run_times": {"this_calculation": ["VASP, LAK single point, 2 runs (16 atoms): 4.9 min (54 k-points) and 6.5 min (3×3×3 k-mesh, spin-polarised, light settings) on 4 vCPUs (AMD EPYC).", "The learned potential PET-OMat, finite-difference Hessian to precondition DFT's relaxation (16 atoms): 9 s on 4 vCPUs (Intel Xeon).", "VASP, LAK relaxation (16 atoms, 3×3×3 k-mesh, 7 steps): 25 min on 16 vCPUs (AMD EPYC).", "VASP, LAK single point with band energies (16 atoms, 36 k-points, bands at 70 k-points): 14 min on 16 vCPUs (Intel Xeon).", "Together these used 11 vCPU-hours."]}}